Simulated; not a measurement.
{"formula": "Rb2ZrBr4Cl2", "space_group": "I4/mmm", "property": "band gap", "method": {"name": "HSE06, without phonons or spin–orbit coupling, but for the values that name the coupling", "program": "dft", "known_error": "In our tests on 150 semiconductors to which it gave 1 to 4 eV, HSE06 missed the measured gap by 0.3 eV on average, and was up to about 1 eV too narrow in ionic ones."}, "notes": ["In our tests on 16 gaps under 4 eV, HSE06 with the coupling was 0.2 eV narrower than measured on average, and it can be 1 eV narrower in an ionic crystal."], "structure": {"cell": {"a": 7.468, "c": 10.175}, "sites": [["Rb", "4d", 0, 0.5, 0.25], ["Zr", "2a", 0, 0, 0], ["Br", "8h", 0.2493, 0.2493, 0], ["Cl", "4e", 0, 0, 0.2412]], "relaxed_in": "r²SCAN+rVV10", "starting_structure": "a calculated one, made by putting other elements into a structure from the Materials Project or the Crystallography Open Database and relaxing it with the learned potential PET-OMat"}, "values": {"band_gap_eV": 3.77, "gap_type": "direct", "valence_top_at": "Γ", "conduction_bottom_at": "Γ", "least_direct_gap_eV": 3.77, "band_gap_with_spin_orbit_eV": 3.71}, "ground_state": {"method": "r²SCAN+rVV10", "program": "dft", "energy_above_hull_meV_per_atom": 2, "band_gap_eV": 3.03, "magnetic_order": "none"}, "notes_on_the_results": {"notes": ["The gap with spin–orbit coupling is HSE06's, less the 0.06 eV that the coupling takes from the gap in r²SCAN on this structure.", "The remaining notes are on the crystal's structure and ground state.", "The crystal's relaxation began in space group I4/m with 9 atoms in the primitive cell, and ended within 0.03 Å of the higher symmetry of space group I4/mmm."]}, "run_times": {"this_property": ["HSE06 single point with band energies (9 atoms, 16 k-points, bands at 2 k-points): 6 s on 16 vCPUs (AMD EPYC).", "r²SCAN single point, 2 runs (9 atoms): 7 s (45 k-points) and 7 s (5×5×5 k-mesh) on 4 vCPUs.", "r²SCAN single point with band energies, 2 runs (9 atoms, 45 k-points): 6 s (bands at 9 k-points) and 10 s (bands at 38 k-points) on 4 vCPUs (AMD EPYC).", "r²SCAN+SOC single point with band energies (9 atoms, 45 k-points, with a search for the band edges over many further k-points): 6 s on 16 vCPUs (AMD EPYC).", "Together these used 5.2 vCPU-minutes.", "Of these, the runs added for a study of the band edges with spin–orbit coupling (methods run: r²SCAN, r²SCAN+SOC) used 3.6 vCPU-minutes.", "A calculation may also rest on runs that weren't added for it."]}}